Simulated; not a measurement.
{"formula": "MgZnSe2", "space_group": "P-4m2", "property": "a dopant's or impurity's charge states, levels and formation energy", "of": {"defect": "I on Se's site"}, "series": ["Guests on Se's site in MgZnSe2 (P-4m2)", "I on Se's site in different crystals"], "results": {"r²SCAN+rVV10": {"method": {"name": "r²SCAN+rVV10 supercell at one k-point, searched from several starting structures in PBEsol, corrected for its size, and set against HSE06's band edges, with the energies of the states that are stable or nearly so from a larger supercell of 96 atoms", "program": "VASP 6.6.1 for the supercells and the alignment of the band edges, and our DFT code for the host's permittivities, gap in HSE06 and competing phases, with our own scripts for the search, the relaxations and the size correction", "known_error": "As it's run here, 16 levels of single donors were 0.12 eV from measured ones on average, or 39% of their mean depth. It gave no value for 4 more, which may be the harder ones. The tests of the method as it's run here weren't blind: the calculation, and our rules for which values count, were refined after results on those cases had been seen, though nothing was fitted to them. With earlier builds and no larger supercell, a blind test missed our pass mark on 20 donors, whose depths were 0.15 eV from measured ones on average (75% of the mean depth). Formation energies were checked only for 8 interstitial 3d metals in Si, and were 0.43 eV (16%) from measured ones on average, and mostly too low.", "formation_energies": "They are VASP's, all lowered by 0.02 eV, which is our DFT code's difference from it on single points at a charge of +1, each with its own elements. That is because VASP's PAW files here are lighter."}, "values": {"host_band_gap_in_HSE06_eV": 2.94, "stable_charges": [1, 0], "transition_levels": [{"charges": "+1/0", "rests_on": "a hydrogen-like model with r²SCAN's band mass", "above_valence_band_eV": 2.9, "below_conduction_band_eV": 0.04, "kind": "shallow donor"}], "formation_energy_with_fermi_level_at_valence_band_top_eV": {"+1": -1.22, "0": 1.68, "-1": 4.97}, "formation_energy_with_fermi_level_in_mid_gap_eV": 0.25, "growth_for_these_energies": {"favours_the_defect": "most", "chemical_potentials_from_elements_at_0_K_eV": {"I": -1.19, "Se": -1.66}, "in_equilibrium_with": ["the phases into which the crystal would decompose, in its place", "elemental Zn", "solid ZnSe from the Materials Project", "solid MgI₂ from the Materials Project", "solid MgSe from the Materials Project"]}}, "bader_charges": {"method": "Bader's partition of r²SCAN+rVV10's density in our DFT code, on VASP's structures and spins, in units of e. They are usually much smaller than formal charges.", "by_the_cell's_charge": {"+1": {"guest": -0.68, "atom_that_it_replaces": -1.25, "nearest_neighbours": [{"element": "Mg", "count": 2, "mean_charge": 1.64, "in_the_perfect_crystal": 1.65}, {"element": "Zn", "count": 2, "mean_charge": 0.84, "in_the_perfect_crystal": 0.85}]}}}, "second_code": {"method": "Our DFT code repeated the stable states in r²SCAN+rVV10 as single points on VASP's structures and spins, with its own PAW files and its own energies of the elements. It then searched each for a lower electronic state, with the spin free and the atoms held. The structures, the band edges, any change in a larger supercell and any hydrogen-like estimate are taken from the first calculation, so those aren't checked.", "formation_energy_from_the_elements_in_mid_gap": {"VASP_eV": 0.74, "dft_eV": 0.72, "difference_as_percent": -3.1}, "search_by_charge": {"+1": "It found no state more than 0.05 eV lower."}}}, "HSE06": {"method": {"name": "HSE06 supercell at one k-point, with the atoms relaxed from where r²SCAN+rVV10 left them after a search in PBEsol, and corrected for its size, with r²SCAN+rVV10's changes of energy in a larger supercell of 96 atoms", "program": "Our DFT code, after the semilocal runs in VASP 6.6.1, with our own scripts for the search, the relaxations and the size correction", "known_error": "As it's run here, 19 levels of single donors were 0.10 eV from measured ones on average, or 32% of their mean depth. It gave no value for 1 more, which may be the harder ones. The tests of the method as it's run here weren't blind: the calculation, and our rules for which values count, were refined after results on those cases had been seen, though nothing was fitted to them. With an earlier build of VASP, no larger supercell and the atoms held, a blind test missed our pass mark on 20 donors, whose depths were 0.13 eV from measured ones on average (59% of the mean depth)."}, "values": {"host_band_gap_eV": 2.94, "stable_charges": [1, 0], "transition_levels": [{"charges": "+1/0", "rests_on": "a hydrogen-like model with r²SCAN's band mass", "above_valence_band_eV": 2.9, "below_conduction_band_eV": 0.04, "kind": "shallow donor"}]}}, "DD-RSH-CAM": {"method": {"name": "DD-RSH-CAM supercell at one k-point, with the atoms relaxed from where r²SCAN+rVV10 left them after a search in PBEsol, and corrected for its size, with r²SCAN+rVV10's changes of energy in a larger supercell of 96 atoms", "program": "Our DFT code, after the semilocal runs in VASP 6.6.1, with our own scripts for the search, the relaxations and the size correction", "known_error": "As it's run here, 20 levels of single donors were 0.15 eV from measured ones on average, or 50% of their mean depth, and mostly too deep. The tests of the method as it's run here weren't blind: the calculation, and our rules for which values count, were refined after results on those cases had been seen, though nothing was fitted to them. With an earlier build of VASP, no larger supercell and the atoms held, a blind test missed our pass mark on 17 donors, whose depths were 0.19 eV from measured ones on average (79% of the mean depth)."}, "values": {"host_band_gap_eV": 3.75, "stable_charges": [1, 0], "transition_levels": [{"charges": "+1/0", "rests_on": "a hydrogen-like model with r²SCAN's band mass", "above_valence_band_eV": 3.71, "below_conduction_band_eV": 0.04, "kind": "shallow donor"}]}}}, "agreement": "The functionals r²SCAN+rVV10, HSE06 and DD-RSH-CAM agree that this defect can turn positive (a donor level), and that it is stable at a charge of +1 and 0. A level counts here however deep it is, and needn't dope the crystal. The one level that can be compared is (+1/0): r²SCAN+rVV10, HSE06 and DD-RSH-CAM make it shallow by the same hydrogen-like model, and differ by under 1% of the gap. These results aren't independent: the hybrids start from r²SCAN+rVV10's structures and spins, or from each other's, and try no other charge, and r²SCAN+rVV10 takes HSE06's band edges.", "formation_energy_from_the_elements_in_mid_gap": {"about": "The guest comes from its element at 0 K, and any atom that it replaces returns to its own, so no compound limits their chemical potentials. The Fermi level is in the middle of HSE06's gap, and each method has its own lowest charge there. The elements have r²SCAN's structures and magnetic orders in each method, but for weak moments and moves worth under 0.05 eV, and any change that r²SCAN found in a larger supercell is added in each. Unless it's noted otherwise, the r²SCAN and rev-vdW-DF2 values are VASP's, shifted by our DFT code's difference from it on single points in r²SCAN. The HSE06 value comes from the same code and supercells as its levels, with no dispersion forces. The rev-vdW-DF2 value comes from single points in VASP on r²SCAN's structures and spins, at each charge within 0.5 eV of the lowest in r²SCAN. HSE06's and rev-vdW-DF2's formation energies haven't been checked against measurements.", "r²SCAN+rVV10": {"program": "VASP, shifted towards our DFT code", "charge": 1, "energy_eV": 0.72}, "HSE06": {"program": "our DFT code", "charge": 1, "energy_eV": 0.74, "by_charge_with_fermi_level_at_valence_band_top_eV": {"+1": -0.73}}, "rev-vdW-DF2": {"program": "VASP, shifted towards our DFT code", "charge": 1, "energy_eV": 0.7}, "agreement": {"on_the_sign": "they agree", "spread_eV": 0.04, "spread_as_percent_of_the_mean_size": 6}}, "explaining_quantities": {"about": "These are for the first supercell, and the charges that came out stable, except those whose energy is only an estimate. Each functional relaxes from the last one's structure, and stops once it's predicted to gain under 8 meV more (16 in r²SCAN, after its first step), so distances may be a few hundredths of an Å off its own minimum, or still the last one's. One k-point can split bonds that should be equal, by as much as 6% for a soft centre in a narrow gap, and so a splitting of that size doesn't show a real distortion. A guest's move off its site may be false too. Orbitals are Kohn–Sham ones at the supercell's one k-point, which misses the band edges, and count from that functional's own valence-band top with no correction for the cell's charge, so they aren't transition levels. The nearest atoms needn't all be bonded.", "host_band_edges_on_r²SCAN+rVV10's_structure_with_the_mean_potentials_aligned": {"r²SCAN+rVV10": {"valence_band_top_eV": 0.0, "conduction_band_bottom_eV": 2.42}, "HSE06": {"valence_band_top_eV": -0.35, "conduction_band_bottom_eV": 2.6}}, "host_static_permittivity_in_r²SCAN_principal_values": [7.8, 8.1, 8.1], "r²SCAN+rVV10": {"moments_and_shares": "within VASP's atomic spheres", "nearest_atoms_of_the_replaced_atom_Å": {"Zn": [2.46, 2.47], "Mg": [2.55, 2.55]}, "by_charge": {"+1": {"no_atom_moved_in_this_functional": true, "nearest_atoms_Å": {"Zn": [2.81, 2.83], "Mg": [2.84, 2.84]}, "guest_off_its_site_Å": 0.01, "largest_move_of_a_host_atom_Å": 0.38, "the_cell's_moment_μB": 0, "highest_filled_orbital": {"eV": -0.3, "percent_on_the_guest": 0}, "lowest_empty_orbital": {"eV": 3.3, "percent_on_the_guest": 2}}}}, "HSE06": {"moments_and_shares": "Hirshfeld's and Voronoi's, in our DFT code", "nearest_atoms_of_the_replaced_atom_Å": {"Zn": [2.47, 2.47], "Mg": [2.54, 2.54]}, "by_charge": {"+1": {"no_atom_moved_in_this_functional": true, "nearest_atoms_Å": {"Zn": [2.82, 2.83], "Mg": [2.83, 2.84]}, "guest_off_its_site_Å": 0.01, "largest_move_of_a_host_atom_Å": 0.38, "the_cell's_moment_μB": 0, "highest_filled_orbital": {"eV": -0.32, "percent_on_the_guest": 0}, "lowest_empty_orbital": {"eV": 3.89, "percent_on_the_guest": 2}}}}, "DD-RSH-CAM": {"moments_and_shares": "Hirshfeld's and Voronoi's, in our DFT code", "nearest_atoms_of_the_replaced_atom_Å": {"Zn": [2.48, 2.48], "Mg": [2.54, 2.54]}, "by_charge": {"+1": {"no_atom_moved_in_this_functional": true, "nearest_atoms_Å": {"Zn": [2.82, 2.84], "Mg": [2.83, 2.83]}, "guest_off_its_site_Å": 0.01, "largest_move_of_a_host_atom_Å": 0.38, "the_cell's_moment_μB": 0, "highest_filled_orbital": {"eV": -0.33, "percent_on_the_guest": 0}, "lowest_empty_orbital": {"eV": 4.7, "percent_on_the_guest": 2}}}}}, "structure": {"host": {"relaxed_in": "r²SCAN+rVV10", "relaxed_by": "our DFT code", "cell": {"a": 4.081, "c": 5.816}, "sites": [["Mg", "1a", 0, 0, 0], ["Zn", "1c", 0.5, 0.5, 0.5], ["Se", "2g", 0, 0.5, 0.2628]], "starting_structure": "an ordered model of a disordered alloy, made by putting other elements into a structure from the Materials Project or the Crystallography Open Database and relaxing it with the learned potential PET-OMat"}, "defect_in_r²SCAN+rVV10": {"supercell_vectors_Å": [[-4.081, -8.161, -5.816], [4.081, -8.161, 5.816], [-8.161, 4.081, 5.816]], "the_16_nearest_atoms_from_the_guest_by_charge_Å": {"+1": [["Zn", -2.34, 0.0, 1.57], ["Zn", 2.34, 0.01, 1.59], ["Mg", -0.01, -2.25, -1.72], ["Mg", -0.01, 2.25, -1.73], ["Se", -2.05, 2.07, 2.79], ["Se", 2.05, -2.07, 2.79], ["Se", -2.06, -2.07, 2.79], ["Se", 2.05, 2.08, 2.8], ["Se", -0.03, 4.07, 0.01], ["Se", -0.01, -4.07, 0.01], ["Se", -4.14, 0.0, -0.04], ["Se", 4.14, 0.01, -0.01], ["Se", 2.07, 2.04, -3.09], ["Se", 2.08, -2.04, -3.08], ["Se", -2.09, -2.04, -3.09], ["Se", -2.1, 2.04, -3.09]]}}}, "notes": {"on all the methods": ["Charges from +1 to −1 were calculated, in a supercell of 48 atoms whose images lie 10.8 Å apart. There, at one mean-value k-point, away from Γ, VASP relaxed 44 defect structures with PBEsol, and then, with r²SCAN+rVV10, the best at each charge that the defect held. A relaxation stops, often at its first step in the second functional, once it is predicted to gain under 4 meV more in the first or 8 meV in the second (16 after its first step), and that gain is counted. One that runs out of steps may have up to 50 meV left. The size correction (after Kumagai and Oba) uses a static permittivity of 7.8 to 8.1 by axis. Of the structures in PBEsol, 28 began from random distortions, at charges of +1, 0 and −1, and 17 of these came to no usable end. Where PBEsol left other forms near the best there, the lowest few were relaxed in r²SCAN+rVV10 too. Last, two in PBEsol began from the best structure of a nearby charge. That stage found no clearly lower state that is counted.", "Only the nearest neighbours are listed, so longer bonds may be left out.", "Every value leaves out spin–orbit coupling, which in r²SCAN+rVV10 narrows the host's gap by 0.12 eV (5%).", "The host was relaxed with its symmetry kept. On a coarser k-mesh that both codes took, VASP's gap with the supercell's PAW files differs from our DFT code's in HSE06 by −0.015 eV (−0.5%), and in DD-RSH-CAM by −0.023 eV (−0.6%).", "DD-RSH-CAM's share of exact exchange comes from the electronic permittivity in r²SCAN, and wasn't made self-consistent. Fitted to the screening in the random-phase approximation on r²SCAN's bands, its inverse range is 1.19 Å⁻¹.", "The search can still miss a lower structure. In 91 settled defects of a random sample, twelve further random starting structures at each charge that they held lowered the least energy at some Fermi level by over 0.1 eV in 11, in r²SCAN's first supercell. The median of those falls was 0.4 eV (17% of the gap), and the largest 1.9 eV. Counting unstable charges too, 27 of 424 states fell by over 0.1 eV. This record's values include no such further random structures.", "To scale any error here, 0.1 eV is 3.4% of this crystal's gap in HSE06. The tests and other runs of ours that the methods' notes cite mostly used earlier builds of the programs."], "on r²SCAN+rVV10": ["Aligned by the mean electrostatic potential, HSE06's valence-band top lies 0.35 eV below r²SCAN+rVV10's, and its conduction-band bottom 0.18 eV above r²SCAN+rVV10's, whose gap is 2.42 eV with the supercell's settings. Unless it is said below, a deep level stays put while those edges move, so its depth changes by that edge's shift.", "With r²SCAN+rVV10, VASP also relaxed the states that are stable or nearly so in a larger supercell, of 96 atoms whose images lie 14.2 Å apart, and corrected them likewise. That changed their energies by −0.01 eV at +1 and −0.01 eV at 0. The results include those changes, while the structures are the first cell's. Any other charge takes the change of the nearest one that was repeated. Counting from the valence-band top, the first cell alone gave (+1/0) shallow, about 0.038 eV from the conduction-band bottom by a hydrogen-like model.", "The level (+1/0) is shallow: no deeper state of its electron was found by a search that began in PBEsol, and a hydrogen-like model with a calculated band mass of 0.18 free-electron masses binds it by roughly 0.038 eV. No negative state was found to be stable in the gap (though the crossing (+1/−1) lies only 0.15 eV inside the conduction band).", "At a charge of +1, it has 2 Zn at 2.82 Å and 2 Mg at 2.84 Å, where Se had 2 Zn at 2.46 Å and 2 Mg at 2.55 Å.", "At a charge of −1 it or the atoms near it can rearrange, but the best such structure that was found misses being stable by 0.35 eV where it comes nearest: it has 1 Zn at 2.76 Å and 2 Mg at 2.80 Å, where Se had 2 Zn at 2.46 Å and 2 Mg at 2.55 Å (of which 1 Zn is now 3.92 Å away), and one Zn atom has moved 1.5 Å away from the defect's site.", "These energies put the crystal 29 meV per atom above its competing phases of other formulas, which is within the functional's error, so it is taken as level with them, which narrows the chemical potentials' range or fixes them.", "I₂ is taken as no richer than at 1000 K and 1 bar, and all else is at 0 K. With the Fermi level less than 1.22 eV above the valence-band top its energy is below zero, so it would form until it had pushed the Fermi level back.", "The supercell's shape and volume were held, and the strain around this I reaches its images, so the formation energies may be too high or too low.", "HSE06 often makes so wide a gap too narrow, by a few tenths of an eV or, in the widest, by over 2 eV, so levels may lie further from one edge or both than is given, and one just inside the true gap may be missed. The edges' error also passes into the formation energies of charged states, and of those with a shallow or localised carrier.", "The chemical potentials rest on energies at 0 K in r²SCAN+rVV10, by our DFT code, of the elements, the host and any competing phases, each relaxed within its symmetry and searched for lower magnetic states in small cells. Those phases were picked from lists of known and predicted crystals by earlier calculations and learned potentials' estimates, so one may have been missed. Unmeasured cells that seem to be only the host with a little of the guest weren't counted."], "on HSE06": ["Our DFT code then relaxed the perfect cell and three of the defect's structures in HSE06, on the same lattice but without dispersion forces. The perfect cell's atoms moved by up to 0.01 Å, which gained 0.00 eV, and the defect's structures were given the same moves beforehand. The valence-band top and the gap of 2.94 eV are HSE06's by our DFT code for the crystal's own cell, whose atoms were relaxed likewise, but on a k-mesh and with its symmetry kept. That hardly changed the gap.", "At each structure's end our DFT code searched for a lower electronic state, with the net spin free. The atoms were held in that search, so it can miss a state that is lower only once they have moved. For the states that count it found none more than 0.03 eV lower.", "With r²SCAN+rVV10, VASP also relaxed the states that are stable or nearly so in a larger supercell, of 96 atoms whose images lie 14.2 Å apart, and corrected them likewise. That changed their energies by −0.01 eV at +1 and −0.01 eV at 0. HSE06 wasn't run in that cell, and its energies at those charges are given the same changes. Any other charge takes the change of the nearest one that was repeated.", "As the Fermi level rises through the gap, the defect's charge goes from +1 to 0. (+1/0) is shallow: no deeper state of its electron was found, and a hydrogen-like model with a calculated band mass of 0.18 free-electron masses binds it by roughly 0.038 eV. No negative state was found to be stable in the gap (though the crossing (+1/−1) lies only 0.27 eV inside the conduction band).", "Counting from the valence-band top, the study from r²SCAN+rVV10's energies, in the same gap, has (+1/0) shallow, about 0.038 eV from the conduction-band bottom by a hydrogen-like model.", "At a charge of +1, it has 2 Zn at 2.82 Å and 2 Mg at 2.84 Å, where Se had 2 Zn at 2.47 Å and 2 Mg at 2.55 Å.", "At a charge of −1 it can rearrange, but the best such structure that was found misses being stable by 0.57 eV where it comes nearest: it has 1 Zn at 2.76 Å and 2 Mg at 2.80 Å, where Se had 2 Zn at 2.47 Å and 2 Mg at 2.55 Å (of which 1 Zn is now 3.87 Å away), and one Zn atom has moved 1.5 Å away from the defect's site.", "The defect's own relaxation in HSE06 gained 0.00 eV at +1, 0.00 eV at 0 and 0.01 eV at −1.", "A shallow level's depth isn't the hybrid's own, since the model takes the mass and permittivity that the study in r²SCAN used. HSE06 often makes so wide a gap too narrow, by a few tenths of an eV or, in the widest, by over 2 eV, so levels may lie further from one edge or both than is given, and one just inside the true gap may be missed."], "on DD-RSH-CAM": ["Our DFT code then relaxed the perfect cell and three of the defect's structures in DD-RSH-CAM, on the same lattice but without dispersion forces. The perfect cell's atoms moved by up to 0.02 Å, which gained 0.04 eV, and the defect's structures were given the same moves beforehand. The valence-band top and the gap of 3.75 eV are DD-RSH-CAM's by our DFT code for the crystal's own cell, whose atoms were relaxed likewise, but on a k-mesh and with its symmetry kept. That widened the gap by 0.01 eV. DD-RSH-CAM's share of exact exchange falls from 100% at short range to 19% at long range, which is the inverse of the crystal's electronic permittivity, and is half way between at 0.4 Å.", "At each structure's end our DFT code searched for a lower electronic state, with the net spin free. The atoms were held in that search, so it can miss a state that is lower only once they have moved. For the states that count it found none more than 0.03 eV lower.", "With r²SCAN+rVV10, VASP also relaxed the states that are stable or nearly so in a larger supercell, of 96 atoms whose images lie 14.2 Å apart, and corrected them likewise. That changed their energies by −0.01 eV at +1 and −0.01 eV at 0. DD-RSH-CAM wasn't run in that cell, and its energies at those charges are given the same changes. Any other charge takes the change of the nearest one that was repeated.", "As the Fermi level rises through the gap, the defect's charge goes from +1 to 0. (+1/0) is shallow: no deeper state of its electron was found, and a hydrogen-like model with a calculated band mass of 0.18 free-electron masses binds it by roughly 0.038 eV. No negative state was found to be stable in the gap (though −1 misses by only 0.03 eV).", "Counting from the valence-band top, the study from r²SCAN+rVV10's energies, in HSE06's gap of 2.9 eV, has (+1/0) shallow, about 0.038 eV from the conduction-band bottom by a hydrogen-like model.", "At a charge of +1, it has 2 Zn at 2.83 Å and 2 Mg at 2.83 Å, where Se had 2 Zn at 2.47 Å and 2 Mg at 2.54 Å.", "At a charge of −1 it can rearrange, but the best such structure that was found misses being stable by 0.03 eV where it comes nearest: it has 1 Zn at 2.77 Å and 2 Mg at 2.79 Å, where Se had 2 Zn at 2.47 Å and 2 Mg at 2.54 Å (of which 1 Zn is now 3.81 Å away), and one Zn atom has moved 1.5 Å away from the defect's site.", "The defect's own relaxation in DD-RSH-CAM gained 0.00 eV at +1, 0.01 eV at 0 and 0.02 eV at −1.", "A shallow level's depth isn't the hybrid's own, since the model takes the mass and permittivity that the study in r²SCAN used."]}, "run_times": ["HSE06 single point, with a search for lower states, in our DFT code (48 atoms): 129 s on 8 vCPUs (AMD EPYC).", "HSE06 relaxation, with a search for lower states, in our DFT code, 4 runs (48 atoms): 86 to 425 s each on 8 vCPUs (AMD EPYC, Intel Xeon).", "HSE06 band edges of the host in our DFT code (4 atoms): 5 s on 16 vCPUs (AMD EPYC).", "HSE06 relaxation of the host's own cell in our DFT code (4 atoms): 27 s on 8 vCPUs (Intel Xeon).", "HSE06 band edges of the host in our DFT code (4 atoms): 19 s on 8 vCPUs (Intel Xeon).", "DD-RSH-CAM single point, with a search for lower states, in our DFT code (48 atoms): 221 s on 8 vCPUs (AMD EPYC).", "DD-RSH-CAM relaxation, with a search for lower states, in our DFT code, 4 runs (48 atoms): 173 to 294 s each on 8 vCPUs (AMD EPYC).", "DD-RSH-CAM band edges of the host in our DFT code (4 atoms): 6 s on 16 vCPUs (AMD EPYC).", "DD-RSH-CAM relaxation of the host's own cell in our DFT code (4 atoms): 16 s on 8 vCPUs (Intel Xeon).", "DD-RSH-CAM band edges of the host in our DFT code (4 atoms): 14 s on 8 vCPUs (Intel Xeon).", "HSE06 single point of a reference in our DFT code, 2 runs (3 to 4 atoms): 17 s each on 8 vCPUs (AMD EPYC).", "r²SCAN+rVV10 single point, with a search for lower states, in our DFT code, 2 runs (48 atoms): 39 to 41 s each on 8 vCPUs (AMD EPYC).", "r²SCAN+rVV10 single point of a reference in our DFT code, 2 runs (3 to 4 atoms): 3 to 4 s each on 8 vCPUs (AMD EPYC)."]}